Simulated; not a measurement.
{"material": "amorphous SiO₂/largely crystalline HfO₂ with an oxide layer of 75% P and 25% Pr", "family": "dipole layers between amorphous silica and largely crystalline hafnia", "design": {"dopant": "P", "codopant": "Pr", "share": 25}, "added_cations_1e14_per_cm2": {"P": 5.44, "Pr": 1.81}, "method": "Learned potentials made this structure. NEP89 quenched the two films, and PET-MAD relaxed them, and then, with every mass set to 25 u, melted the middle of the stack at 5000 K, held it at 3200 K for 4.5 ps, cooled it to 1400 K in 9 ps and then to 100 K, and relaxed it. r²SCAN in our DFT code at 500 eV (PAW, Γ point, dipole correction) then relaxed it for up to 12 steps, towards 0.12 eV/Å. Atoms tagged 0 stayed where the potentials put them, and those tagged 2 moved as one body. The undoped stacks' and crystalline oxides' values were calculated beforehand in our DFT code, with the same PAW files. A threshold shift is the vacuum step of a blank, which is the same stack with a layer of HfO₂, less this stack's. The learned potential is poor for open 4f shells, so it melted La in place of Pr, and only the DFT relaxation tells the two apart. There Pr is trivalent, with its 4f electrons held in the core, so their levels are left out of the gap. In trials with P alone, no chain of bonds joined the silica to the hafnia in 3 of 16 cells. The shift of such a cell is that of two separate faces with the oxide between them, and not of a bonded gate stack.", "check_against_measurements": "This method missed its check: for six elements, differences between mean shifts were 0.32 V off, where 0.25 was allowed and predicting no change gives 0.44. That supports a large change's direction, and not its size. The other quantities are unchecked. No measured shift was compared for P. No measured shift was compared for Pr.", "limits": "There is no silicon channel, gate metal or fixed charge, and the layer was put at the interface by hand. The potentials have no explicit long-range electrostatics. PET-MAD's energies favour large dipoles more than r²SCAN's do, so it probably exaggerates differences between layers. The slab's free faces can set its gap. The melt's height is fixed by an assumed volume for each oxide, which the added thickness mostly repeats.", "note": "This is one small glass. Its step scatters from glass to glass by 0.6 to 1.2 V, depending on the layer, so only the mean of many is a prediction. A state's shares are as our DFT code divides it among the atoms, and another division would give other shares.", "caution": "Some of these results are doubtful; see the notes after them.", "zero_of_the_shifts": "The blank only adds HfO₂ to HfO₂, which should shift nothing, yet its vacuum step lies 0.26 ± 0.05 V from that of the stack with no layer, for an unknown cause. So the zero of these shifts is unsure by about that much, and those from the blank were mostly more negative than the measured ones.", "threshold_shift_of_all_cells_V": {"mean": -0.481, "standard_error": 0.098, "cells": 127, "mean_from_the_stack_with_no_layer": -0.208}, "r2SCAN": {"vacuum_step_hafnia_less_silica_eV": -0.77, "slab_gap_eV": 4.251, "highest_filled_state_shares": {"O": 0.96, "Si": 0.0, "Hf": 0.04, "Pr": 0.0, "P": 0.0}, "lowest_empty_state_shares": {"O": 0.4, "Si": 0.0, "Hf": 0.59, "Pr": 0.0, "P": 0.0}, "threshold_shift_V": -0.506, "largest_force_left_eV_per_angstrom": 0.118, "dopants": {"P": {"effective_coordination_number": 3.95, "oxygen_bond_angstrom": 1.535, "share_of_its_oxygens_on_Si": 0.33, "share_of_its_oxygens_on_Hf": 0.54}, "Pr": {"effective_coordination_number": 5.0, "oxygen_bond_angstrom": 2.418, "share_of_its_oxygens_on_Si": 0.18, "share_of_its_oxygens_on_Hf": 0.64}}, "Si_O_Si_bridges": 42, "oxygens_on_one_Si": 12, "O_O_bonds": 0}, "structure_from_the_learned_potentials": {"cell_angstrom": [10.5, 10.5, 30.0], "elements": "O O O O O O Si O Si Si Si O O O O O Si Si Si O O O O O O Si Si Si O O O Si O O O O Si O O O O Si O O O O Si Si O O Si Si O O Si O O O O O Si Si Si Si O O O Si O O O Si O O Hf O O Hf Hf Hf O O O Hf O O O O Hf O O O Hf O O Hf O O O O Hf O Hf O O Hf O O O O O O Hf Hf Hf O Hf Hf O O O Hf Hf O Hf O O O Hf O Hf O O O O O O O O Hf Hf O O Hf O O O Pr O O O P O P P O O O O P O Pr O O O O O O P P", "tags": "01000110010010111010110110011101111010000110111101110000110000011010101022221112112112212212212122211122122221112211111112221112121121212122221111111111111111111111111111", "positions_angstrom": [[2.609, 7.785, 8.181], [7.337, 5.715, 12.27], [5.663, 5.964, 8.398], [4.306, 8.141, 6.233], [8.296, 1.01, 6.069], [8.078, 8.397, 11.841], [0.408, 9.03, 14.212], [8.242, 5.737, 7.393], [5.286, 4.387, 8.332], [0.589, 5.989, 11.004], [10.488, 8.053, 6.347], [6.395, 3.799, 7.322], [3.92, 2.046, 11.531], [2.153, 3.563, 5.613], [5.207, 3.621, 9.751], [1.251, 9.815, 9.383], [4.549, 4.715, 14.705], [8.825, 5.439, 5.906], [1.284, 8.227, 8.98], [3.838, 4.085, 7.67], [5.67, 0.332, 10.577], [5.362, 5.596, 15.728], [0.274, 1.742, 5.903], [7.666, 2.966, 12.714], [5.831, 1.256, 13.107], [6.728, 1.001, 6.4], [0.624, 3.317, 6.147], [4.807, 0.744, 11.915], [7.707, 6.8, 9.762], [0.469, 1.964, 9.871], [6.477, 1.127, 8.027], [5.29, 0.538, 8.986], [1.61, 5.756, 12.259], [10.25, 9.707, 12.897], [9.455, 10.292, 10.503], [6.797, 8.0, 7.417], [0.954, 3.427, 9.295], [1.538, 8.068, 5.829], [9.853, 0.628, 8.097], [2.889, 5.972, 6.158], [6.051, 10.086, 5.976], [3.541, 8.779, 13.504], [3.979, 1.486, 8.994], [4.785, 4.361, 5.253], [0.16, 9.842, 15.631], [0.306, 4.684, 10.091], [3.864, 2.733, 10.055], [0.056, 0.431, 9.506], [9.567, 6.902, 5.609], [2.487, 3.482, 9.767], [8.964, 9.764, 11.936], [8.143, 6.823, 11.333], [9.976, 4.324, 5.577], [4.895, 9.647, 8.297], [7.15, 6.618, 8.21], [6.222, 2.207, 5.416], [1.995, 8.955, 13.995], [1.181, 7.296, 10.275], [7.487, 4.775, 5.144], [0.604, 3.731, 7.701], [3.409, 4.463, 6.136], [5.507, 8.925, 6.979], [6.265, 3.812, 5.702], [7.156, 4.461, 13.287], [3.944, 10.052, 12.545], [0.049, 7.833, 7.998], [10.012, 7.717, 14.536], [2.859, 7.511, 6.597], [9.664, 6.388, 11.599], [9.984, 9.557, 5.998], [8.061, 0.51, 12.51], [9.77, 0.587, 6.49], [8.826, 3.6, 22.842], [1.833, 8.851, 22.849], [7.076, 10.264, 23.328], [3.576, 1.205, 24.856], [1.635, 5.056, 19.202], [1.296, 0.131, 17.19], [1.99, 1.162, 20.743], [5.328, 2.352, 24.43], [1.54, 2.623, 19.472], [5.113, 7.559, 19.094], [3.582, 8.896, 24.808], [3.634, 9.04, 19.621], [5.311, 4.678, 19.37], [1.829, 6.129, 23.04], [7.079, 6.455, 24.852], [0.086, 5.597, 21.281], [7.078, 5.014, 23.326], [1.829, 3.601, 22.845], [7.848, 9.147, 16.527], [5.331, 3.598, 22.843], [3.578, 10.264, 23.331], [7.08, 5.771, 21.105], [8.828, 8.848, 22.846], [7.19, 3.724, 19.214], [0.08, 6.455, 24.854], [5.327, 0.877, 23.042], [7.078, 1.206, 24.852], [10.476, 1.601, 17.386], [0.126, 3.565, 18.27], [6.541, 1.863, 18.632], [8.827, 2.352, 24.427], [3.58, 3.646, 24.802], [10.299, 9.117, 18.026], [1.83, 7.6, 24.432], [1.829, 0.878, 23.041], [0.078, 1.206, 24.854], [3.58, 6.453, 24.852], [3.61, 10.378, 21.193], [0.767, 6.991, 16.944], [3.838, 2.318, 20.548], [0.078, 10.265, 23.33], [3.579, 5.014, 23.326], [8.908, 6.386, 20.575], [7.346, 3.917, 17.041], [5.537, 1.119, 20.322], [3.31, 3.836, 19.369], [7.045, 2.684, 20.919], [5.067, 10.232, 18.994], [2.037, 10.435, 19.139], [5.329, 7.601, 24.428], [1.828, 2.351, 24.43], [0.078, 8.897, 24.805], [5.149, 6.322, 20.616], [3.446, 5.122, 21.088], [7.063, 0.132, 21.24], [8.828, 0.876, 23.04], [1.846, 6.407, 20.698], [5.327, 8.849, 22.843], [9.411, 7.93, 16.404], [8.939, 4.991, 19.19], [5.329, 6.126, 23.037], [0.094, 0.73, 21.277], [7.076, 8.897, 24.802], [3.533, 7.582, 21.091], [7.078, 3.648, 24.804], [10.282, 8.202, 20.463], [0.075, 3.648, 24.801], [0.078, 5.016, 23.327], [8.829, 7.601, 24.431], [8.829, 6.128, 23.04], [8.437, 7.787, 19.038], [8.672, 1.349, 20.893], [2.633, 1.351, 16.258], [8.121, 6.303, 16.489], [8.849, 10.259, 19.524], [5.476, 7.641, 16.59], [2.567, 8.861, 17.06], [3.274, 6.481, 17.098], [8.043, 4.636, 14.665], [8.292, 4.786, 16.208], [9.713, 4.34, 16.526], [3.171, 5.979, 12.417], [2.989, 2.831, 16.509], [4.565, 8.533, 14.69], [9.086, 2.534, 19.268], [5.618, 4.163, 13.612], [2.08, 7.612, 19.024], [2.142, 7.4, 17.437], [7.66, 1.52, 14.807], [8.125, 0.882, 17.128], [3.964, 5.28, 11.414], [3.974, 2.92, 17.679], [3.444, 7.519, 12.429], [3.729, 3.377, 15.257], [1.755, 3.641, 16.861], [3.375, 5.535, 13.908], [9.491, 8.891, 19.331], [7.325, 1.563, 13.353]]}, "structure_after_r2SCAN": {"cell_angstrom": [10.5, 10.5, 30.0], "elements": "O O O O O O Si O Si Si Si O O O O O Si Si Si O O O O O O Si Si Si O O O Si O O O O Si O O O O Si O O O O Si Si O O Si Si O O Si O O O O O Si Si Si Si O O O Si O O O Si O O Hf O O Hf Hf Hf O O O Hf O O O O Hf O O O Hf O O Hf O O O O Hf O Hf O O Hf O O O O O O Hf Hf Hf O Hf Hf O O O Hf Hf O Hf O O O Hf O Hf O O O O O O O O Hf Hf O O Hf O O O Pr O O O P O P P O O O O P O Pr O O O O O O P P", "tags": "01000110010010111010110110011101111010000110111101110000110000011010101022221112112112212212212122211122122221112211111112221112121121212122221111111111111111111111111111", "positions_angstrom": [[2.609, 7.785, 8.181], [7.242, 5.797, 12.16], [5.663, 5.964, 8.398], [4.306, 8.141, 6.233], [8.296, 1.01, 6.069], [8.04, 8.465, 11.8], [0.328, 9.112, 14.076], [8.242, 5.737, 7.393], [5.286, 4.387, 8.332], [0.535, 5.993, 10.989], [10.488, 8.053, 6.347], [6.395, 3.799, 7.322], [3.868, 2.093, 11.492], [2.153, 3.563, 5.613], [5.205, 3.62, 9.745], [1.224, 9.81, 9.406], [4.504, 4.839, 14.61], [8.825, 5.439, 5.906], [1.28, 8.23, 8.98], [3.838, 4.085, 7.67], [5.627, 0.361, 10.566], [5.314, 5.655, 15.676], [0.274, 1.742, 5.903], [7.58, 3.042, 12.587], [5.781, 1.299, 13.063], [6.728, 1.001, 6.4], [0.624, 3.317, 6.147], [4.745, 0.794, 11.882], [7.729, 6.858, 9.723], [0.476, 1.966, 9.875], [6.477, 1.127, 8.027], [5.274, 0.549, 8.973], [1.58, 5.769, 12.221], [10.254, 9.814, 12.737], [9.356, 10.348, 10.422], [6.797, 8.0, 7.417], [0.93, 3.434, 9.297], [1.538, 8.068, 5.829], [9.853, 0.628, 8.097], [2.889, 5.972, 6.158], [6.051, 10.086, 5.976], [3.45, 8.819, 13.384], [3.965, 1.504, 8.953], [4.785, 4.361, 5.253], [0.089, 9.985, 15.448], [0.256, 4.678, 10.092], [3.838, 2.757, 10.013], [0.041, 0.443, 9.506], [9.567, 6.902, 5.609], [2.469, 3.517, 9.734], [8.906, 9.843, 11.869], [8.118, 6.894, 11.298], [9.976, 4.324, 5.577], [4.895, 9.647, 8.297], [7.15, 6.618, 8.21], [6.222, 2.207, 5.416], [1.909, 8.922, 13.898], [1.148, 7.283, 10.254], [7.487, 4.775, 5.144], [0.604, 3.731, 7.701], [3.409, 4.463, 6.136], [5.507, 8.925, 6.979], [6.265, 3.812, 5.702], [7.078, 4.54, 13.165], [3.824, 10.143, 12.488], [0.049, 7.833, 7.998], [9.824, 7.875, 14.376], [2.859, 7.511, 6.597], [9.62, 6.415, 11.59], [9.984, 9.557, 5.998], [8.024, 0.584, 12.481], [9.77, 0.587, 6.49], [8.663, 3.887, 22.618], [1.67, 9.138, 22.625], [6.914, 10.552, 23.104], [3.414, 1.492, 24.632], [1.472, 5.329, 18.995], [1.145, 0.36, 16.997], [1.835, 1.437, 20.54], [5.165, 2.639, 24.206], [1.371, 2.902, 19.301], [4.993, 7.842, 18.871], [3.419, 9.183, 24.583], [3.488, 9.331, 19.378], [5.157, 4.964, 19.148], [1.666, 6.416, 22.816], [6.916, 6.743, 24.628], [-0.068, 5.868, 21.064], [6.915, 5.302, 23.102], [1.666, 3.888, 22.621], [7.717, 9.362, 16.353], [5.168, 3.885, 22.619], [3.415, 10.551, 23.107], [6.92, 6.053, 20.888], [8.665, 9.136, 22.622], [7.032, 3.994, 19.036], [-0.083, 6.742, 24.63], [5.164, 1.165, 22.818], [6.916, 1.493, 24.628], [10.317, 1.822, 17.168], [-0.015, 3.798, 18.086], [6.39, 2.126, 18.478], [8.664, 2.64, 24.203], [3.417, 3.934, 24.577], [10.182, 9.373, 17.841], [1.668, 7.887, 24.208], [1.666, 1.166, 22.817], [-0.085, 1.494, 24.63], [3.417, 6.741, 24.628], [3.461, 10.662, 20.971], [0.694, 7.3, 16.689], [3.664, 2.611, 20.35], [-0.085, 10.553, 23.106], [3.416, 5.302, 23.102], [8.755, 6.646, 20.379], [7.31, 4.071, 16.864], [5.357, 1.395, 20.15], [3.154, 4.115, 19.154], [6.899, 2.968, 20.736], [4.917, 10.528, 18.799], [1.878, 10.719, 18.94], [5.166, 7.888, 24.204], [1.666, 2.639, 24.206], [-0.085, 9.184, 24.581], [4.994, 6.611, 20.395], [3.29, 5.412, 20.858], [6.901, 0.396, 21.019], [8.665, 1.163, 22.815], [1.689, 6.691, 20.479], [5.164, 9.136, 22.619], [9.262, 8.152, 16.252], [8.78, 5.24, 19.018], [5.166, 6.414, 22.813], [-0.07, 1.001, 21.049], [6.913, 9.185, 24.578], [3.386, 7.879, 20.856], [6.916, 3.936, 24.58], [10.142, 8.48, 20.278], [-0.088, 3.935, 24.577], [-0.085, 5.303, 23.103], [8.666, 7.888, 24.207], [8.666, 6.415, 22.816], [8.348, 8.012, 18.791], [8.507, 1.601, 20.672], [2.512, 1.542, 16.092], [7.96, 6.503, 16.305], [8.674, 10.486, 19.309], [5.431, 7.76, 16.438], [2.519, 9.143, 16.909], [3.181, 6.743, 16.902], [7.99, 4.78, 14.504], [8.209, 4.992, 16.038], [9.654, 4.646, 16.352], [3.134, 6.073, 12.304], [2.885, 3.009, 16.356], [4.509, 8.576, 14.53], [8.929, 2.77, 19.043], [5.553, 4.242, 13.521], [1.931, 7.871, 18.806], [2.058, 7.676, 17.228], [7.605, 1.692, 14.721], [7.96, 1.14, 17.018], [3.916, 5.356, 11.303], [3.866, 3.103, 17.526], [3.361, 7.618, 12.238], [3.614, 3.532, 15.095], [1.664, 3.839, 16.715], [3.396, 5.726, 13.802], [9.364, 9.141, 19.13], [7.268, 1.657, 13.274]]}, "notes_on_the_results": {"known_limit": "Where our DFT code holds a lanthanide's 4f shell in the core, it uses pslibrary's PAW files with an added f projector. That projector was set by agreement with VASP, so a repeat in VASP isn't wholly independent. "}, "run_times": ["melt and quench of 2 cells with the learned potential PET-MAD, 64 runs (170 atoms): 2,153 to 7,219 s each on 4 vCPUs (AMD EPYC, Intel Xeon).", "r²SCAN relaxation in our DFT code, 128 runs (170 atoms): 154 to 1,458 s each on 16 vCPUs (AMD EPYC, Intel Xeon).", "HSE06 single point in our DFT code, 4 runs (170 atoms): 589 to 889 s each on 16 vCPUs (AMD EPYC, Intel Xeon)."]}